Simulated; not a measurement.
{"formula": "Sr2N2S", "space_group": "C2/c", "property": "refractive index and optical absorption", "method": {"name": "r²SCAN by independent particles, moved to HSE06's gap, without excitons, local fields, phonons or spin–orbit coupling", "program": "dft", "known_error": "We have no test on magnets, and in our tests on 54 other crystals with direct gaps over 1.2 eV, it missed the refractive index measured below the gap by 3% on average."}, "notes": ["The onsets share the error of HSE06's gap. We have no test on such magnets, and in our tests on 44 magnetic insulators of 3d metals HSE06 missed the measured gap by 0.7 eV on average.", "The remaining notes are on the crystal's structure and ground state.", "r²SCAN can choose the wrong magnetic order, or give one to a crystal that really has none."], "caution": "The crystal's structure or ground state is in some doubt; see the notes after the results.", "values": {"refractive_index_at_long_wavelengths": 2.3, "electronic_permittivity": 5.34, "refractive_index_at_589_nm": 2.89, "refractive_index_at_589_nm_by_polarisation": {"at 39° from c": 2.24, "at 26° from a": 2.41, "along b": 4.03}, "birefringence_at_long_wavelengths": 0.545, "birefringence_at_589_nm": 1.794, "abbe_number": null, "onset_of_direct_absorption_at_1_per_μm_eV": 1.81, "onset_above_band_gap_eV": 0.17, "onset_of_direct_absorption_at_10_per_μm_eV": 2.11, "direct_absorption_at_589_nm_per_μm": 9.8, "efficiency_of_an_ideal_solar_cell_0.5_μm_thick_by_direct_absorption_percent": 23.2}, "structure": {"cell": {"a": 14.06, "b": 4.204, "c": 7.16, "beta": 103.03}, "sites": [["Sr", "8f", 0.1293, 0.2182, 0.1393], ["N", "8f", 0.2268, 0.3558, 0.5317], ["S", "4e", 0, 0.7298, 0.25]], "relaxed_in": "r²SCAN", "starting_structure": "a calculated one from the Alexandria database"}, "ground_state": {"method": "r²SCAN", "program": "dft", "energy_above_hull_meV_per_atom": 40, "magnetic_order": "antiferromagnetic"}, "notes_on_the_results": {"notes": ["Every transition is moved up by 0.87 eV, which makes the least direct gap 1.80 eV, as in HSE06. The band gap in HSE06 is 1.64 eV, and without phonons nothing is absorbed between the two.", "The transition across r²SCAN's least direct gap is weak: its Kane energy 2|p|²/m is 0.09 eV, as a mean over polarisations. No transition at that point up to 3.0 eV higher has a mean Kane energy of 1 eV.", "Some polarisation reaches 1 per μm at 1.80 eV, and at 1.89 eV all of them do, a spread of 0.09 eV. The first polarisation lies at 17° from c and the last nearly perpendicular to the bc plane, 87° apart.", "Up to 9 eV, the mean ε₂, smoothed by 0.1 eV, has peaks of 8.4 at 2.5 eV, 4.4 at 4.5 eV and 5.2 at 7.6 eV.", "Light of 589 nm lies above the direct gap, so the index there is the real part of a complex one, which we haven't tested and which can change fast with the wavelength. The mean index doesn't rise from 656 nm to 486, where it is 2.89 and 2.13, so it has no Abbe number.", "The mean indices, the absorption, its onsets and the efficiency are from n and k averaged over the three principal polarisations, whose permittivities are the eigenvalues of the complex tensor. The electronic permittivity is the mean of those eigenvalues in the static limit, and so needn't be the mean index squared. At 589 nm the three polarisations have indices of 2.32, 2.33 and 4.03, and coefficients 4πk/λ of 5.8, 2.1 and 22 per μm. The principal polarisations aren't all linear here, so their indices differ from those of linear ones, which give the birefringence. The onsets that are given for single polarisations are for linear ones, which needn't be these. Where the polarisations differ much, a real film or powder can be far from their mean, depending on its grains' size and orientation.", "Sunlight (AM1.5G) offers 24.5 mA/cm² above the band gap of 1.64 eV, of which a film 500 nm thick on a mirror, with no reflection at its front, absorbs 18.9 by direct transitions. With only the radiative loss of a perfect absorber with that gap, a film's efficiency would be 23.2%.", "In a magnet one shift for all transitions is crude, and those within an ion's own shell, which colour many such crystals, are missing. Its magnetic order, with its orbitals, has less symmetry than the given structure, and so adds to any difference between polarisations. Domains, or warmth, would average that part out. Local fields, which are strong in a molecule or a molecular ion, would lower the index most along its bonds, and can halve the birefringence.", "The remaining notes are on the crystal's structure and ground state.", "In its magnetic order, a distortion shifts atoms by up to 0.02 Å, which is averaged out in the structure that is given.", "Where a spin is spread over several atoms, as here, the gap in r²SCAN was typically about half of HSE06's in our tests."]}, "run_times": {"this_property": ["HSE06 single point with band energies (20 atoms, 18 k-points, bands at 8 k-points, spin-polarised): 56 s on 16 vCPUs (AMD EPYC).", "r²SCAN single point with independent-particle optics (20 atoms, 144 k-points, 191 bands, k·p interpolation between the k-points, spin-polarised): 2.7 min on 16 vCPUs (AMD EPYC).", "r²SCAN single point with independent-particle optics (20 atoms, 144 k-points, 1 k-point for the optics, 69 empty bands, spin-polarised): 87 s on 16 vCPUs (AMD EPYC).", "Together these used 81 vCPU-minutes."]}}